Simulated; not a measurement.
{"formula": "Ba2MgAl7", "space_group": "P-4m2", "property": "electric field gradients and quadrupole couplings", "method": {"name": "r²SCAN", "program": "dft", "known_error": "In our tests on 74 crystals, 83 quadrupole couplings of various elements lay typically 10% from the measured ones, and within 25% four times in five, though small ones can be far off."}, "notes": ["The gradients are for atoms at rest. Vzz is the tensor's principal value of largest size. A coupling is the size of eQVzz/h, for the isotope's tabulated quadrupole moment Q (Stone, IAEA, INDC(NDS)-0833, 2021). A site's number counts its element's sites in the structure's order."], "caution": "Some of these results are doubtful; see the notes after them.", "structure": {"cell": {"a": 4.587, "c": 11.58}, "sites": [["Ba", "2g", 0, 0.5, 0.2571], ["Mg", "1a", 0, 0, 0], ["Al", "1b", 0.5, 0.5, 0], ["Al", "1c", 0.5, 0.5, 0.5], ["Al", "1d", 0, 0, 0.5], ["Al", "2g", 0, 0.5, 0.6291], ["Al", "2g", 0, 0.5, 0.8626]], "relaxed_in": "r²SCAN", "starting_structure": "a calculated one from the Alexandria database"}, "values": {"sites": {"Ba": {"Vzz_1e21_V_per_m2": 3.64, "asymmetry": 0.86, "isotope": "137Ba", "quadrupole_coupling_size_MHz": 20.8, "highest_NQR_line_MHz": 11.6}, "Mg": {"Vzz_1e21_V_per_m2": -1.26, "asymmetry": 0.0, "isotope": "25Mg", "quadrupole_coupling_size_MHz": 6.07, "highest_NQR_line_MHz": 1.82}, "Al1": {"Vzz_1e21_V_per_m2": -0.91, "asymmetry": 0.0, "Vzz_axis": "along c", "isotope": "27Al", "quadrupole_coupling_size_MHz": 3.23, "highest_NQR_line_MHz": 0.969}, "Al2": {"Vzz_1e21_V_per_m2": -2.08, "asymmetry": 0.0, "Vzz_axis": "along c", "isotope": "27Al", "quadrupole_coupling_size_MHz": 7.37, "highest_NQR_line_MHz": 2.21}, "Al3": {"Vzz_1e21_V_per_m2": -2.32, "asymmetry": 0.0, "Vzz_axis": "along c", "isotope": "27Al", "quadrupole_coupling_size_MHz": 8.23, "highest_NQR_line_MHz": 2.47}, "Al4": {"Vzz_1e21_V_per_m2": -0.42, "asymmetry": 0.21, "Vzz_axis": "along c (towards a neighbouring Al)", "isotope": "27Al", "quadrupole_coupling_size_MHz": 1.49, "highest_NQR_line_MHz": 0.442}, "Al5": {"Vzz_1e21_V_per_m2": 0.62, "asymmetry": 0.03, "Vzz_axis": "at right angles to c", "isotope": "27Al", "quadrupole_coupling_size_MHz": 2.21, "highest_NQR_line_MHz": 0.663}}}, "ground_state": {"method": "r²SCAN", "program": "dft", "energy_above_hull_meV_per_atom": 0, "magnetic_order": "none"}, "notes_on_the_results": {"notes": ["By Löwdin's projections, Al1's p orbital along the axis of Vzz holds 0.78 electrons, and the two across it 0.79 each on average; Al2's p orbital along the axis of Vzz holds 0.78 electrons, and the two across it 0.64 each on average; Al3's p orbital along the axis of Vzz holds 0.78 electrons, and the two across it 0.63 each on average. These counts move charge from anions to cations, so they compare only between sites with like neighbours, and to about 0.03 electron. In our tests an imbalance of under 0.2 electron followed the gradient poorly.", "At Ba and Mg, a coarser mesh of k-points may change the gradient by up to a quarter, or by 0.04 × 10²¹ V/m² where it is small.", "Where the asymmetry is near 1, Vzz's sign and axis say little."]}, "run_times": {"this_property": ["r²SCAN single point with electric field gradients, 2 runs (10 atoms): 9 s (768 k-points) and 14 s (1,620 k-points) on 16 vCPUs (AMD EPYC).", "r²SCAN single point (10 atoms, 384 k-points): 20 s on 4 vCPUs (AMD EPYC).", "Together these used 7.5 vCPU-minutes."]}}